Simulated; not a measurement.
{"formula": "CaMo(BO3)2", "space_group": "C2/c", "property": "band gap", "method": {"name": "HSE06, without phonons or spin–orbit coupling", "program": "dft", "known_error": "In our one test on a magnet of a 4d or 5d metal HSE06's gap was about 2 eV wider than the measured one, and in 44 magnetic insulators of 3d metals it missed by 0.7 eV on average."}, "notes": ["Those differ slightly, which adds to the error of any difference between the runs, and can by itself fail a check.", "HSE06's band edges were sought on its k-mesh, at points where the ground state's bands lie at or near their edges, and where its own levels pointed to a narrower gap. So a place that symmetry doesn't fix is usually taken from those bands, and is only rough.", "An atomic sphere holds only a third to three quarters of a 4d or 5d ion's spin.", "Coordinates of k are in the reciprocal axes of the conventional cell.", "The remaining notes are on the crystal's structure and ground state.", "The gap in r²SCAN+U may be too narrow, but a U on Mo or W can also open a gap in a crystal that is really a metal.", "r²SCAN+U can choose the wrong magnetic order, or give one to a crystal that really has none."], "caution": "Some of these results are doubtful; see the notes after them.", "structure": {"cell": {"a": 8.364, "b": 9.18, "c": 6.008, "beta": 105.94}, "sites": [["Ca", "4e", 0, 0.1088, 0.25], ["Mo", "4e", 0, 0.6891, 0.25], ["B", "8f", 0.2141, 0.4091, 0.2181], ["O", "8f", 0.1083, 0.3055, 0.0924], ["O", "8f", 0.1276, 0.1308, 0.658], ["O", "8f", 0.1796, 0.4458, 0.7137]], "relaxed_in": "r²SCAN+U (U = 2.7 eV on Mo)", "starting_structure": "a calculated one from the Alexandria database"}, "values": {"band_gap_eV": 2.09, "gap_type": "indirect", "valence_top_at": "near k = (0.51, 0, 0.16)", "conduction_bottom_at": "Γ", "least_direct_gap_eV": 2.16, "least_direct_gap_at": "zone-boundary point k = (0.5, 0.5, 0)", "sizes_of_the_largest_moments_within_atomic_spheres_μB": {"Mo": 1.13}}, "ground_state": {"method": "r²SCAN+U", "program": "dft", "energy_above_hull_meV_per_atom": 67, "band_gap_eV": 1.82, "magnetic_order": "antiferromagnetic"}, "notes_on_the_results": {"notes": ["HSE06 can hold up moments and open a false gap in a compound of a 4d or 5d metal that is really a metal, as many ruthenates and molybdates are."]}, "run_times": {"this_property": ["HSE06 single point with band energies (20 atoms, 36 k-points, bands at 5 k-points, spin-polarised): 83 s on 16 vCPUs (AMD EPYC).", "PBEsol+U single point, 2 runs (20 atoms, 12 k-points, spin-polarised): 9 to 10 s each on 4 vCPUs (AMD EPYC).", "PBEsol+U search for the lowest filling of the orbitals (20 atoms, 12 k-points, spin-polarised, light settings): 35 s on 4 vCPUs (AMD EPYC).", "HSE06 single point with band energies (20 atoms, 36 k-points, bands at 5 k-points, spin-polarised): 4.3 min on 16 vCPUs (AMD EPYC).", "Together these used 95 vCPU-minutes."]}}